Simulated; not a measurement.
{"material": "amorphous Si₈₄Sr₁₆ oxide", "nominal_atomic_percent": {"O": 64.79, "Si": 29.58, "Sr": 5.63}, "how_its_cells_were_made": "The learned potential PET-MAD-S 1.6 cooled 6 melts of about 100 atoms (starting temperature 4000 to 4400 K) at 88 to 97 K/ps, with its pressure corrected to DFT's, to 45% of their starting temperature, and then to 300 K in a few ps. VASP, in r²SCAN+rVV10 without spin, then relaxed each glass's atoms and volume at 0 K. Springs kept the hot anions from pairing. So fast a quench leaves more disorder than a real glass has, and the composition may really crystallise or unmix.", "cell": "Number 1 of 6. One cell's values scatter about the glass's.", "atoms_in_the_cell": {"O": 66, "Si": 30, "Sr": 6}, "structure": {"method": "A learned potential's quench, last relaxed in r²SCAN+rVV10 by our DFT code.", "cubic_cell_side_angstrom": 11.433, "positions_angstrom": {"O": [[0.35, 0.42, 2.45], [7.79, 11.41, 5.19], [1.49, 6.85, 10.42], [5.95, 5.87, 3.62], [5.73, 5.51, 9.62], [9.99, 4.32, 2.67], [0.28, 2.75, 1.42], [6.93, 0.11, 7.85], [3.45, 8.75, 11.13], [11.05, 10.59, 4.64], [10.39, 4.59, 5.38], [4.05, 11.08, 4.19], [4.71, 6.88, 6.37], [0.26, 6.12, 7.16], [8.14, 5.91, 8.63], [3.74, 5.01, 7.94], [9.56, 3.29, 0.25], [8.51, 9.0, 0.7], [8.2, 3.32, 9.36], [2.35, 7.72, 7.06], [7.02, 7.05, 1.53], [0.88, 9.49, 10.99], [11.15, 2.44, 3.94], [2.84, 1.65, 6.33], [2.33, 2.21, 3.08], [1.79, 9.81, 3.33], [10.69, 9.58, 2.22], [5.63, 3.24, 8.23], [3.04, 6.18, 3.21], [2.57, 1.69, 11.16], [0.24, 1.18, 7.23], [4.4, 9.41, 7.33], [5.91, 9.39, 0.5], [3.45, 8.59, 4.88], [6.47, 1.97, 6.06], [6.52, 9.0, 4.6], [7.68, 4.18, 6.83], [2.13, 2.13, 8.72], [9.96, 10.66, 7.09], [6.71, 2.36, 2.82], [11.27, 5.29, 0.5], [8.3, 10.33, 3.02], [8.99, 1.57, 6.91], [7.12, 7.65, 10.4], [3.83, 11.1, 0.82], [9.03, 9.04, 5.25], [2.46, 5.18, 0.82], [10.13, 4.24, 7.95], [4.57, 6.65, 1.28], [9.27, 0.07, 0.94], [0.94, 4.73, 3.63], [3.9, 3.65, 10.15], [1.93, 7.64, 1.35], [7.9, 5.21, 11.1], [7.11, 2.6, 0.15], [5.23, 4.32, 5.89], [5.92, 4.51, 1.38], [1.04, 7.0, 4.84], [0.98, 3.59, 6.79], [4.74, 2.1, 1.14], [2.78, 5.14, 5.51], [4.08, 9.08, 2.37], [11.35, 8.63, 6.48], [1.33, 4.07, 10.23], [5.0, 0.8, 10.2], [9.95, 0.7, 9.3]], "Si": [[2.45, 2.92, 10.08], [10.96, 4.06, 3.97], [4.3, 9.54, 0.84], [1.58, 2.11, 7.16], [10.19, 0.72, 7.73], [11.21, 4.63, 6.83], [0.33, 10.38, 3.18], [6.26, 3.41, 6.74], [1.85, 8.28, 11.25], [3.41, 9.73, 3.72], [1.29, 5.42, 11.16], [7.19, 6.12, 9.95], [5.86, 6.0, 2.07], [7.79, 9.89, 4.52], [8.57, 4.4, 8.18], [1.95, 5.79, 4.28], [4.1, 1.06, 0.05], [7.08, 8.26, 0.49], [7.57, 0.8, 6.59], [3.02, 6.47, 1.65], [8.18, 3.64, 10.96], [10.38, 9.74, 5.86], [9.22, 10.07, 1.68], [0.85, 1.96, 2.77], [0.93, 7.4, 6.41], [3.77, 8.31, 6.44], [4.07, 5.38, 6.4], [6.1, 2.91, 1.46], [10.67, 3.98, 1.2], [4.75, 4.38, 9.03]], "Sr": [[7.01, 6.88, 5.34], [0.1, 0.25, 11.15], [8.8, 1.4, 3.12], [7.53, 0.34, 10.2], [4.4, 0.23, 7.82], [4.3, 1.89, 4.18]]}}, "density": {"method": "The volume that VASP's r²SCAN+rVV10 gave after the learned potential's quench.", "known_error": "It was 4% from the measured density (root mean square) in 45 oxide glasses and dense films.", "g_per_cm3": 2.69}, "thermal_conductivity": {"method": "Calculated by the harmonic theory of Allen and Feldman, in r²SCAN+rVV10 without spin, by our plane-wave PAW DFT code. That relaxed the cell's atoms again at its volume, to 0.003 eV/Å, and found its force constants by perturbation theory, at 500 eV and Γ. They were interpolated to 4×4×4 wavevectors, with the long-ranged forces of the Born charges. A mode's diffusivity sums its couplings to the others by the heat flux, and we gave that sum's delta function a Gaussian's standard deviation of 1.4 meV, which is four spacings of the lower half of the modes. The modes have Bose–Einstein statistics, and the structure is frozen at every temperature. Anharmonicity, the long free paths of sound waves, any electrons' heat and a film's interfaces are left out.", "known_error": "It usually reads low, and it failed its check on films. For about 55 bulk oxide glasses at room temperature, it gave a median 0.8 of the measured value, and 0.65 to 1.1 for eight in ten. About a quarter of those were measured as diffusivities, which we multiplied by our own heat capacities. For 19 oxide and nitride films the median was 0.8 too, but that range was 0.5 to 1.6, and it predicted the changes between one laboratory's films no better than assuming none. In–Zn and In–Ga–Zn oxides read 0.45 to 0.75, and no oxide of Hf or Zr could be checked. Other temperatures are nearly unchecked, and the cold values can be much lower still, as Si₃N₄'s was at 100 K.", "at_300_k_w_per_m_k": 0.717, "along_x_y_and_z_at_300_k_w_per_m_k": [0.758, 0.773, 0.621], "by_temperature_w_per_m_k": {"100 K": 0.362, "150 K": 0.497, "200 K": 0.593, "250 K": 0.663, "300 K": 0.717, "400 K": 0.793, "500 K": 0.842, "600 K": 0.874}}, "dielectric_response": {"method": "Perturbation theory in r²SCAN+rVV10 by our DFT code, on a shifted 2×2×2 mesh, with the ions' part from the harmonic modes at Γ. One soft mode can dominate that part in a cell.", "known_error": "These weren't themselves checked against measurements. In 356 oxide cells both constants were a median 2% above those of a method in VASP, whose static constant erred by about 25% against measured oxides. That one was 1.6 to 1.8 times too high for five of nine films with much La or Zr, and only 0.4 to 0.6 of the four highest measured constants, those of Nb₂O₅, SrTa₂O₆, LaLuO₃ and a bismuth borate.", "electronic_dielectric_constant": 2.34, "static_dielectric_constant": 5.62, "mean_born_charges_e": {"O": -1.65, "Si": 3.15, "Sr": 2.41}}, "run_times": ["r²SCAN+rVV10 relaxation, perturbation theory with a field and Allen–Feldman sums in our DFT code (102 atoms): 532 s on 16 vCPUs (AMD EPYC)."]}